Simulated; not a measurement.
{"formula": "KMnP3O9", "space_group": "R3", "property": "relaxed structure and formation energy", "method": {"name": "r²SCAN+U (U = 1.7 eV on Mn)", "program": "dft", "known_error": "On oxides and halides with a U in our tests, it missed measured formation enthalpies by 0.03 eV per atom and volumes by 1% on average. Its competing phases and elements may have used any of our builds. Put on one zero, their energies agreed within 0.13 meV per atom in nine of ten, but about one magnetic run in fifty ended in another state."}, "notes": ["The hull is built from a list of measured and predicted phases of these elements, in the same method. Most of those were relaxed by a learned potential and then loosely by DFT, which in a few left the potential's cell as it was.", "The energies of the metals with a U, and of O₂, F₂ and Cl₂, each have a shift that is fitted to measured formation enthalpies.", "A label such as O1 counts that element's sites, in the structure's order.", "The formation energy is relative to bcc K, Mn's fitted energy, black P (measured enthalpies usually start from red P or else from white P, which lies higher) and O₂'s fitted energy.", "Its gap is called direct or indirect in the zone of the magnetic cell, which is twice as large as the crystal's primitive cell and folds its bands.", "In our tests on oxides of divalent Mn or Ni, the gap in r²SCAN with a U was mostly too narrow, by up to 1.8 eV.", "r²SCAN+U can choose the wrong magnetic order, or give one to a crystal that really has none."], "structure": {"cell": {"a": 10.449, "c": 6.977}, "sites": [["K", "3a", 0, 0, 0], ["Mn", "3a", 0, 0, 0.4917], ["P", "9b", 0.103, 0.7595, 0.3611], ["O", "9b", 0.0519, 0.7036, 0.5763], ["O", "9b", 0.0763, 0.8828, 0.3122], ["O", "9b", 0.1919, 0.08, 0.6753]], "relaxed_in": "r²SCAN+U (U = 1.7 eV on Mn)", "before_relaxation": {"source": "a calculated one from the Open Quantum Materials Database", "space_group": "R3", "cell": {"a": 10.105, "c": 6.834}, "sites": [["K", "3a", 0, 0, 0], ["Mn", "3a", 0, 0, 0.4924], ["P", "9b", 0.111, 0.7657, 0.3664], ["O", "9b", 0.0595, 0.7169, 0.5903], ["O", "9b", 0.0787, 0.8876, 0.3012], ["O", "9b", 0.1896, 0.0631, 0.6856]]}}, "values": {"formation_energy_eV_per_atom": -2.48, "energy_above_hull_meV_per_atom": 0, "band_gap_eV": 4.34, "gap_is_direct": false, "least_direct_gap_eV": 4.37, "density_g_per_cm3": 2.5, "volume_Å3_per_atom": 15.71, "magnetic_order": "antiferromagnetic", "kind_of_order_is_decided_in_this_method": true, "net_moment_μB_per_formula_unit": 0.0, "dimensions_of_bonding": 3, "is_polar": true, "nearest_neighbours_Å": {"P–O": 1.49, "Mn–O": 2.16, "K–O": 2.8}, "neighbours": {"K": "9 O (3 at 2.80, 3 at 2.86 and 3 at 3.21 Å)", "Mn": "6 O at 2.16 Å [MnO₆ octahedron]", "P": "4 O (2 at 1.49, 1 at 1.60 and 1 at 1.62 Å)", "O1": "2 P at 1.60 and 1.62 Å (131° apart) and 1 K at 3.21 Å", "O2": "1 P at 1.49 Å, 1 Mn at 2.16 Å (P–O–Mn 130°) and 1 K at 2.80 Å", "O3": "1 P at 1.49 Å, 1 Mn at 2.16 Å (P–O–Mn 130°) and 1 K at 2.86 Å"}, "shortest_distances_of_other_pairs_Å": {"K–Mn": 3.43}, "lowest_mixture_of_other_formulas": [{"formula": "K2MnP4O12", "space_group": "Cc", "share_of_atoms": 0.679, "formation_energy_eV_per_atom": -2.496, "structure_is_by_analogy": true}, {"formula": "MnP2O6", "space_group": "C2/c", "share_of_atoms": 0.321, "formation_energy_eV_per_atom": -2.427}], "energy_above_that_mixture_meV_per_atom": -7}, "notes_on_the_results": {"notes": ["DFT reaches this structure both by itself and after a learned potential has taken the relaxation's first steps. No distortion of lower symmetry was looked for, except any that an order of spins or orbitals brings, so the crystal may be unstable against one.", "Through its 6 O, Mn shares corners with 6 P. Through its 4 O, P shares corners with 2 Mn and 2 P (P–O–P 131°). That count leaves out K.", "Another structure of this formula, one from the Materials Project in space group P-6c2, lies 2 meV per atom above the crystal, which counts as a tie, and its volume is about 11% smaller.", "Occupations of the d shells' natural orbitals, out of 1 for each spin, with U = 1.7 eV on Mn: Mn, majority 1.00 × 3, 0.99 × 2 and minority 0.08 × 2, 0.02 × 3."]}, "run_times": {"relaxation_and_ground_state": ["The learned potential PET-OMat, first guess at the structure, which DFT may not use (14 atoms): 16 s on 4 vCPUs (AMD EPYC).", "r²SCAN+U single point, 4 runs (14 atoms, spin-polarised): from 15 s (54 k-points, light settings) to 25 s (54 k-points) on 4 vCPUs (Intel Xeon), summing to 76 s.", "r²SCAN+U single point, 5 runs (spin-polarised): from 8 s (28 atoms, 3×3×3 k-mesh, light settings) to 29 s (28 atoms, 108 k-points) on 16 vCPUs (Intel Xeon), summing to 91 s.", "r²SCAN+U relaxation (14 atoms, 54 k-points, spin-polarised, 6 steps): 6 s on 16 vCPUs (AMD EPYC).", "r²SCAN+U relaxation (14 atoms, 28 k-points, spin-polarised, 7 steps): 27 s on 4 vCPUs (Intel Xeon).", "r²SCAN+U single point with band energies, 2 runs (28 atoms, 108 k-points, spin-polarised): 22 s (bands at 10 k-points) and 57 s (bands at 35 k-points) on 16 vCPUs (Intel Xeon).", "Together these used 55 vCPU-minutes."]}}